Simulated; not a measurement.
{"formula": "AgGaO2", "space_group": "R3m", "property": "piezoelectric response", "method": {"name": "r²SCAN, from the Berry phases and stresses of strained cells, the Born charges and the vibrations at Γ, at 0 K", "program": "dft", "known_error": "In our tests of r²SCAN on three crystals like wurtzite, d₃₃ was 2 to 20% from the measured one, and a soft crystal's coefficients, or those whose electrons' and atoms' parts largely cancel, can be much further off."}, "notes": ["The remaining notes are on the crystal's structure and ground state.", "r²SCAN puts Cu's and Ag's filled d levels too high, so such a compound's gap is typically 0.8 to 1.5 eV too narrow, and can close."], "caution": "The crystal's structure or ground state is in some doubt; see the notes after the results.", "values": {"largest_longitudinal_e_C_per_m2": null, "largest_longitudinal_d_pC_per_N": null, "largest_shear_d_pC_per_N": null, "size_of_hydrostatic_d_pC_per_N": null, "largest_longitudinal_g_mV_m_per_N": null, "largest_thickness_coupling_k2_percent": null, "largest_shear_thickness_coupling_k2_percent": null, "largest_clamped_film_e31f_C_per_m2": null, "largest_harvesting_figure_GPa": null, "e_C_per_m2": null, "d_pC_per_N": null}, "structure": {"cell": {"a": 2.959, "c": 18.361}, "sites": [["Ag", "3a", 0, 0, 0], ["Ga", "3a", 0, 0, 0.162], ["O", "3a", 0, 0, 0.4366], ["O", "3a", 0, 0, 0.8821]], "relaxed_in": "r²SCAN", "starting_structure": "a calculated one from the Alexandria database"}, "ground_state": {"method": "r²SCAN", "program": "dft", "energy_above_hull_meV_per_atom": 81, "magnetic_order": "none"}, "notes_on_the_results": {"notes": ["No reliable coefficients were found. A vibration at Γ is imaginary, at 54i cm⁻¹, so in r²SCAN the crystal would distort, unless zero-point motion or heat holds it. The response to a strain is given only at a minimum. That vibration's kinetic energy is 49% Ag, 34% Ga and 17% O. Moving the atoms along the vibration at 54i cm⁻¹ would lower the space group to Cm, or further, depending on how its components are combined.", "The remaining notes are on the crystal's structure and ground state.", "The crystal lies 81 meV per atom above another structure of this formula, one from the Materials Project in space group P6_3/mmc."]}, "run_times": {"this_property": ["r²SCAN DFPT Γ-point phonons, permittivity and Born charges with their ground state (4 atoms, 432 k-points, further k-points of its own for the field's response): 43 s on 4 vCPUs (Intel Xeon)."]}}